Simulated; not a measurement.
{"material": "amorphous Ti₆₂Si₂₀Zn₁₈ oxide", "family": "optical oxide films and glasses", "design": {"base": "Ti", "second": "Zn", "second_percent": 18, "third": "Si", "third_percent": 20, "fourth": null, "fourth_percent": 0}, "nominal_atomic_percent": {"O": 64.54, "Si": 7.09, "Ti": 21.99, "Zn": 6.38}, "method": "One cell of this glass, which learned potentials quenched from the melt and DFT then relaxed. One cell's values scatter about the glass's. Springs kept the hot anions from pairing. So fast a quench leaves more disorder than a real glass has, and the composition may really crystallise or unmix. VASP then calculated the cells in r²SCAN+rVV10 at one k-point, without spin. A cell counts as relaxed if no force is over 0.15 eV/Å. A learned potential proposes how the ions follow a strain or a field, and directions in which it slides are pinned. That can leave one cell's modulus a fifth too high. The moduli are Voigt's averages, an upper bound. Neighbours are counted within 1.32 times the cation's usual distance to its three nearest anions, and their means are over the cations. The mean bond length averages each kind of bond's median. The formation energy is from the elements' crystals and molecules, whose runs had their own cutoff and k-meshes, with no correction. The electrons' responses are plain r²SCAN's. The spectrum is of independent electrons on a finer mesh, with the empty bands raised by HSE06's shift. Tauc's line is fitted where α is 30,000 to 200,000 per cm, and no gap is given where it ends well below the cells' lowest transitions. The index is at 633 nm, from ε∞ in a finite field, with that spectrum's dispersion.", "check_against_measurements": {"summary": "Against measurements on dense films and bulk glasses of oxides and oxynitrides, this method's mean error, and its root-mean-square error in a change, were: density 1% low and 5% (45 cases); Young's modulus 18% low and 21% (29 cases); index 1% high and 3% (34 cases); dielectric constant κ 3% low and 37% (76 cases); Tauc gap 13% low and 23% (31 cases, and 1 with no value). Over amorphous materials of all sorts, they were 1% high and 2% for 50 bond lengths, and 1% high and 13% for 53 coordination numbers. No formation energy or thermal conductivity was compared.", "properties": {"density": {"bar": "met", "least_change_taken_as_resolved": "12%"}, "Young's modulus": {"bar": "missed, with an error in a change of 21% (23% among films), against a bar of 11% and 64% for predicting no change", "least_change_taken_as_resolved": "26%"}, "refractive index": {"bar": "missed, with an error in a change of 4.1% among films, against a bar of 3.5% and 19% for predicting no change", "least_change_taken_as_resolved": "7%"}, "dielectric constant κ": {"bar": "missed, with an error in a change of 37% (45% among films), against a bar of 15% and 90% for predicting no change", "least_change_taken_as_resolved": "57%"}, "Tauc gap": {"bar": "missed, with an error in a change of 23%, against a bar of 9% and 39% for predicting no change", "least_change_taken_as_resolved": "26%"}, "mean bond length": {"bar": "missed, with an error in a change of 2.7% among films, against a bar of 2% and 22% for predicting no change", "least_change_taken_as_resolved": "4%"}, "mean coordination number": {"bar": "missed, with an error in a change of 13% (15% among films), against a bar of 10% and 69% for predicting no change", "least_change_taken_as_resolved": "17%"}}}, "atoms_in_the_cell": {"O": 64, "Si": 7, "Ti": 22, "Zn": 6}, "density_g_per_cm3": 3.71, "youngs_modulus_gpa": 91.2, "mean_coordination": 5.029, "mean_bond_length_angstrom": 1.891, "formation_energy_ev_per_atom": -3.0, "static_dielectric_constant": 18.656, "refractive_index": 2.121, "tauc_gap_ev": 4.257, "bulk_modulus_gpa": 99.925, "shear_modulus_gpa": 33.831, "electronic_dielectric_constant": 4.279, "hse06_gap_between_levels_at_gamma_ev": 4.251, "failures": [], "structure_from_the_learned_potential": {"cubic_cell_side_angstrom": 10.623, "positions_angstrom": {"O": [[7.529, 2.82, 10.341], [9.588, 1.412, 9.929], [7.936, 2.386, 7.517], [7.099, 4.637, 2.09], [4.465, 10.073, 3.848], [0.323, 8.214, 2.812], [5.518, 5.209, 10.259], [2.723, 6.062, 9.386], [5.02, 2.759, 9.595], [3.781, 3.95, 5.539], [0.588, 6.034, 4.591], [6.661, 7.291, 1.729], [6.239, 4.485, 5.743], [3.851, 7.822, 1.56], [5.832, 9.206, 5.868], [7.272, 9.77, 8.314], [10.211, 0.507, 1.842], [1.376, 4.393, 6.456], [1.753, 9.368, 1.231], [2.306, 8.87, 9.358], [9.699, 5.796, 6.688], [4.422, 10.545, 9.202], [0.106, 2.109, 6.138], [7.935, 4.931, 8.665], [6.94, 0.929, 5.607], [8.239, 3.092, 5.12], [5.572, 2.382, 1.616], [2.16, 1.079, 7.656], [10.067, 4.54, 2.711], [2.417, 1.302, 5.125], [3.147, 1.936, 2.446], [6.599, 0.033, 2.712], [2.652, 1.29, 10.507], [8.905, 6.542, 1.401], [10.504, 3.449, 8.487], [9.455, 0.031, 7.193], [4.977, 1.721, 6.976], [9.225, 0.447, 4.423], [9.224, 8.52, 5.724], [8.692, 9.119, 2.329], [3.187, 3.867, 0.545], [2.842, 3.311, 8.481], [8.44, 2.086, 2.161], [3.568, 9.891, 6.265], [4.367, 6.564, 5.831], [1.377, 5.948, 2.035], [1.892, 3.878, 3.661], [5.433, 7.755, 3.727], [0.997, 9.759, 6.077], [6.467, 9.284, 0.371], [10.341, 8.387, 8.111], [0.157, 6.495, 9.961], [4.324, 10.3, 1.297], [2.72, 7.937, 4.035], [7.74, 7.267, 9.64], [8.112, 6.356, 3.914], [5.239, 7.709, 8.836], [4.902, 5.05, 7.839], [9.611, 4.069, 0.146], [0.926, 2.711, 1.194], [7.115, 6.793, 7.076], [9.498, 9.15, 10.543], [4.966, 1.931, 4.273], [1.497, 6.906, 7.017]], "Si": [[7.592, 6.136, 2.391], [0.855, 5.023, 3.336], [10.234, 9.282, 6.757], [0.632, 5.791, 6.218], [4.756, 5.046, 6.199], [2.502, 2.491, 1.044], [2.22, 0.169, 6.302]], "Ti": [[1.521, 7.352, 8.82], [3.162, 2.714, 4.315], [4.316, 8.195, 5.043], [3.023, 10.112, 10.617], [5.136, 0.232, 5.462], [3.988, 1.754, 8.575], [6.626, 2.596, 6.233], [2.151, 7.76, 2.409], [8.416, 0.324, 2.843], [6.162, 3.598, 0.46], [5.29, 8.71, 2.172], [5.829, 9.339, 9.243], [7.967, 8.185, 0.523], [6.314, 6.216, 8.639], [3.769, 4.617, 9.546], [4.974, 0.998, 2.587], [10.488, 9.437, 1.461], [1.188, 2.924, 7.468], [10.365, 5.509, 0.832], [9.126, 1.494, 5.909], [9.821, 2.213, 0.858], [8.694, 3.374, 8.977]], "Zn": [[8.372, 3.624, 3.306], [9.466, 7.827, 3.956], [9.234, 6.659, 8.415], [8.972, 10.44, 9.078], [7.464, 8.666, 6.618], [7.957, 5.537, 5.769]]}}, "structure_relaxed_by_dft": {"cubic_cell_side_angstrom": 10.607, "positions_angstrom": {"O": [[7.452, 2.738, 10.289], [9.578, 1.375, 9.977], [7.934, 2.329, 7.51], [7.085, 4.6, 2.066], [4.354, 10.126, 3.886], [0.353, 8.234, 2.851], [5.515, 5.219, 10.234], [2.72, 6.089, 9.383], [5.006, 2.783, 9.56], [3.745, 3.975, 5.533], [0.544, 6.02, 4.582], [6.675, 7.252, 1.711], [6.205, 4.468, 5.731], [3.865, 7.734, 1.566], [5.842, 9.274, 5.813], [7.292, 9.727, 8.286], [10.26, 0.549, 1.912], [1.362, 4.393, 6.465], [1.766, 9.302, 1.187], [2.311, 8.891, 9.299], [9.691, 5.799, 6.709], [4.428, 10.563, 9.193], [0.18, 2.091, 6.066], [7.872, 4.877, 8.629], [6.889, 1.024, 5.516], [8.292, 3.188, 5.176], [5.548, 2.32, 1.577], [2.139, 1.052, 7.681], [10.029, 4.484, 2.695], [2.51, 1.284, 5.166], [3.105, 1.919, 2.434], [6.543, 10.584, 2.734], [2.649, 1.325, 10.483], [8.929, 6.52, 1.41], [10.457, 3.391, 8.473], [9.464, 0.069, 7.176], [4.952, 1.753, 6.962], [9.16, 0.478, 4.44], [9.204, 8.519, 5.707], [8.695, 9.102, 2.343], [3.267, 3.882, 0.568], [2.813, 3.321, 8.482], [8.384, 2.047, 2.152], [3.567, 9.834, 6.306], [4.39, 6.593, 5.804], [1.345, 5.932, 2.034], [1.86, 3.86, 3.661], [5.461, 7.829, 3.72], [0.996, 9.745, 6.04], [6.513, 9.268, 0.375], [10.329, 8.406, 8.104], [0.155, 6.437, 9.918], [4.295, 10.229, 1.28], [2.735, 7.903, 4.022], [7.774, 7.23, 9.631], [8.103, 6.308, 3.914], [5.261, 7.726, 8.847], [4.869, 5.066, 7.826], [9.497, 4.039, 0.151], [0.937, 2.84, 1.119], [7.094, 6.758, 7.055], [9.527, 9.144, 10.565], [4.946, 1.974, 4.22], [1.511, 6.919, 6.993]], "Si": [[7.601, 6.094, 2.383], [0.821, 5.001, 3.329], [10.215, 9.285, 6.732], [0.631, 5.795, 6.216], [4.734, 5.069, 6.184], [2.507, 2.532, 1.037], [2.224, 0.146, 6.322]], "Ti": [[1.518, 7.366, 8.795], [3.157, 2.727, 4.316], [4.3, 8.24, 5.038], [3.017, 10.124, 10.562], [5.075, 0.287, 5.444], [3.959, 1.774, 8.568], [6.601, 2.611, 6.263], [2.164, 7.726, 2.392], [8.36, 0.304, 2.862], [6.126, 3.572, 0.448], [5.315, 8.647, 2.118], [5.85, 9.357, 9.24], [8.01, 8.16, 0.531], [6.315, 6.214, 8.632], [3.77, 4.647, 9.527], [4.926, 0.97, 2.578], [10.512, 9.455, 1.512], [1.178, 2.911, 7.46], [10.351, 5.441, 0.799], [9.145, 1.551, 5.917], [9.82, 2.194, 0.901], [8.644, 3.336, 8.985]], "Zn": [[8.324, 3.581, 3.318], [9.477, 7.759, 3.968], [9.233, 6.649, 8.414], [9.014, 10.389, 9.06], [7.429, 8.625, 6.575], [7.972, 5.452, 5.769]]}}, "run_times": ["melt and quench on the learned potential PET-MAD-S 1.6 (with VASP's single points, to correct its pressure), 6 runs (99 to 101 atoms): 4,940 to 5,832 s each on 4 vCPUs (Intel Xeon).", "r²SCAN+rVV10 relaxation in VASP, 6 runs (99 to 101 atoms): 604 to 15,260 s each on 16 vCPUs (AMD EPYC, Intel Xeon).", "r²SCAN response to a field in VASP, 4 runs (99 to 101 atoms): 1,493 to 2,033 s each on 16 vCPUs (AMD EPYC).", "r²SCAN+rVV10 force constants in VASP, 4 runs (99 to 101 atoms): 1,186 to 1,708 s each on 16 vCPUs (AMD EPYC, Intel Xeon).", "r²SCAN+rVV10 elastic constants in VASP, 6 runs (99 to 101 atoms): 1,830 to 5,934 s each on 16 vCPUs (AMD EPYC, Intel Xeon).", "HSE06 levels in VASP, 4 runs (99 to 101 atoms): 173 to 370 s each on 16 vCPUs (AMD EPYC, Intel Xeon).", "r²SCAN optical spectrum in VASP, 4 runs (99 to 101 atoms): 636 to 933 s each on 16 vCPUs (AMD EPYC)."]}